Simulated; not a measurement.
{"formula": "Pd2Au3Sn2", "space_group": "C2/m", "property": "optical response and colour of a metal", "method": {"name": "r²SCAN", "program": "dft", "known_error": "In our tests on 21 metals, its reflectance near 633 nm missed the measured one by 4 percentage points in the median, but by 19 to 28 in copper, TiN and AuAl₂, and in an earlier test by 38 in VN."}, "notes": ["The spectrum is that of independent particles, without local fields or spin–orbit coupling. The free electrons' damping isn't calculated, but taken as 0.1 eV. The transitions between bands are smeared by 0.1 eV, and their lifetimes, which would smooth peaks and dips, are left out.", "A reflectance is a flat surface's at normal incidence, and the colour is that of its mirror reflection in daylight. They and ε are means over polarisations. The film is free-standing and has that mean ε, and the sunlight is AM1.5G. The sphere is far smaller than the wavelength, and a value for a range is a mean over photon energy.", "r²SCAN puts the filled d bands of Au too high, so any transitions from them begin too low, in a true metal by some tenths of an eV.", "The lowest plasmon is taken as the first energy at which ε₁ rises through zero with an ε₂ under 2, or under 5 if that zero is sharp. The strongest peak of energy loss can lie far higher. Over 8 eV ε₁ often grazes zero, so the plasmon can be many eV wide, and another zero could have counted. Its energy hasn't been tested against measurement."], "values": {"unscreened_plasma_energy_of_free_electrons_eV": 5.92, "least_unscreened_plasma_energy_over_polarisations_eV": 5.31, "polarisation_of_plasmon_and_onset": "in the direction in which the crystal conducts best", "lowest_plasmon_eV": 11.58, "interband_onset_eV": null, "reflectance_percent": {"450 nm": 52, "550 nm": 64, "633 nm": 65, "650 nm": 66}, "permittivity_at_633_nm": {"ε1": -10, "ε2": 18}, "interband_ε2": {"0.5 eV": 64, "0.75 eV": 50, "1 eV": 39, "1.25 eV": 31, "1.5 eV": 29, "2 eV": 18, "3 eV": 11, "5 eV": 6.5}, "plasmonic_quality_−ε1/ε2_at_633_nm": 0.55, "colour_CIELAB": {"L*": 83, "a*": -3, "b*": 9, "C*": 10}, "sunlight_absorbed_by_an_opaque_piece_percent": 32, "daylight_through_a_10_nm_film_percent": 25, "width_of_hyperbolic_range_eV": 0.0, "absorption_of_a_small_sphere_in_water_um2_per_um3": {"400 to 700 nm": 19, "700 to 1350 nm": 4.0}, "mean_interband_ε2_from_800_to_2500_nm": 41}, "structure": {"cell": {"a": 9.255, "b": 3.587, "c": 7.725, "beta": 92.83}, "sites": [["Pd", "4i", 0.1446, 0, 0.5808], ["Au", "2a", 0, 0, 0], ["Au", "4i", 0.2902, 0, 0.1396], ["Sn", "4i", 0.427, 0, 0.6877]], "relaxed_in": "r²SCAN", "starting_structure": "a calculated one from the Alexandria database"}, "ground_state": {"method": "r²SCAN", "program": "dft", "energy_above_hull_meV_per_atom": 64, "magnetic_order": "none"}, "notes_on_the_results": {"notes": ["The free electrons' plasma energy is 5.92 eV (6.4 at 6° from a, 6.0 nearly perpendicular to the ab plane and 5.3 along b). The plasmon is given for light polarised in the direction in which the crystal conducts best. With the transitions between bands, the lowest plasmon lies at 11.58 eV, where that polarisation's ε₁ rises through zero and ε₂, with the free electrons' part, is 2.0.", "For light polarised in the direction in which the crystal conducts best, the ε₂ of the transitions between bands is already over 1 at 0.3 eV, the lowest energy that is looked at, so no onset is given. A clear window, in which it stays under 1 just above the plasmon, is looked for only where the plasmon lies under 5 eV.", "At 633 nm, depending on the polarisation, the reflectance runs from 60 to 67%, a contrast of 7 points.", "The absorption of a small sphere of it in water has no strong, clear peak between 0.5 and 5 eV, but rises to 79 μm² per μm³ by 5 eV. The sphere's plasmon needs ε₁ near −3.5 and a small ε₂.", "From 2.88 eV to 3.12 eV, ε₁ is negative for one polarisation and positive for another. But to count as hyperbolic it has to be larger in size than ε₂ in both, and no such range is 0.05 eV wide. Within that stretch it comes nearest at 3.00 eV, where ε is −3.5 + 10i at 35° from a and 0.63 + 12i at 38° from c."]}, "run_times": {"this_property": ["r²SCAN single point with independent-particle optics (7 atoms, 480 k-points, 240-point k-mesh for the optics, 110 bands, k·p interpolation between the k-points): 1.8 min on 4 vCPUs (AMD EPYC)."]}}